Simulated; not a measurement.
{"formula": "Hf3Ti7Ga3Sb3", "space_group": "P-62m", "property": "Bader charges", "method": {"name": "r²SCAN, with Bader's analysis of the density", "program": "our DFT code", "known_error": "In our tests on over 100 crystals, our DFT code's and VASP's mean charges of an element differed by 0.01 e in the median, and by about 0.3 e at most, in perchlorates, where our DFT code's match a calculation with all the electrons."}, "notes": ["Sites are numbered by element in the order of the structure's list, and are given only where an element's atoms differ by 0.05 e or more.", "A Bader charge is not an oxidation state: in a salt it's usually smaller, and in an alloy it also counts how the atoms share the space.", "Our own script averages the atoms' charges, and gives any maximum of the density on a bond between two like atoms of a non-metal or metalloid to those atoms.", "Electrons between the atoms, as in an electride, count as an atom's unless the density has a maximum there.", "The values leave out spin–orbit coupling."], "values": {"mean_charges_e": {"Hf": 0.92, "Ti": 1.04, "Ga": -1.59, "Sb": -1.76}, "charges_of_unlike_sites_e": {"Ti1": 1.12, "Ti2": 0.97}, "mean_basin_volumes_Å3": {"Hf": 18.7, "Ti": 12.5, "Ga": 22.9, "Sb": 27.2}}, "structure": {"cell": {"a": 7.964, "c": 5.349}, "sites": [["Hf", "3f", 0.2345, 0, 0], ["Ti", "3g", 0.7423, 0, 0.5], ["Ti", "4h", "1/3", "2/3", 0.2604], ["Ga", "3g", 0.3849, 0, 0.5], ["Sb", "3f", 0.5948, 0, 0]], "relaxed_in": "r²SCAN", "starting_structure": "a calculated one, made by putting other elements into a structure from the Materials Project or the Crystallography Open Database and relaxing it with the learned potential PET-OMat"}, "ground_state": {"method": "r²SCAN", "program": "our DFT code", "energy_above_hull_meV_per_atom": 45, "magnetic_order": "none"}, "run_times": {"this_property": ["Our DFT code, r²SCAN single point with Bader charges (16 atoms, 490 k-points): 30 s on 16 vCPUs (AMD EPYC)."]}}